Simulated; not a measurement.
{"formula": "MgSn2O5", "space_group": "Cmcm", "property": "band gap", "method": {"name": "HSE06, without phonons or spin–orbit coupling, but for the values that name the coupling", "program": "dft", "known_error": "In our tests on 31 oxides and halides of Zn, Cd, Ga, In, Ge, Sn or Sb, HSE06's gap was nearly always narrower than the measured one, by 0.55 eV on average."}, "notes": ["HSE06's band edges were sought on its k-mesh, at points where the ground state's bands lie at or near their edges, and where its own levels pointed to a narrower gap. So a place that symmetry doesn't fix is usually taken from those bands, and is only rough.", "The change that spin–orbit coupling makes to the gap is from HSE06 made self-consistent with it.", "Coordinates of k are in the reciprocal axes of the conventional cell."], "structure": {"cell": {"a": 3.941, "b": 10.319, "c": 10.214}, "sites": [["Mg", "4c", 0, 0.1877, 0.25], ["Sn", "8f", 0, 0.1356, 0.5666], ["O", "4c", 0, 0.7745, 0.25], ["O", "8f", 0, 0.0516, 0.1151], ["O", "8f", 0, 0.3059, 0.0642]], "relaxed_in": "r²SCAN", "starting_structure": "a calculated one from the Materials Project"}, "values": {"band_gap_eV": 3.6, "gap_type": "indirect", "valence_top_at": "near k = (0.4, 1, 0)", "conduction_bottom_at": "Γ", "least_direct_gap_eV": 3.76, "least_direct_gap_at": "Γ", "band_gap_with_spin_orbit_eV": 3.6, "least_direct_gap_with_spin_orbit_eV": 3.77}, "ground_state": {"method": "r²SCAN", "program": "dft", "energy_above_hull_meV_per_atom": 57, "band_gap_eV": 2.63, "band_gap_with_spin_orbit_eV": 2.63, "magnetic_order": "none"}, "run_times": {"this_property": ["HSE06 single point with band energies, 2 runs (16 atoms): 17 s (24 k-points, bands at 1 k-point) and 27 s (81 k-points, bands at 7 k-points) on 16 vCPUs (AMD EPYC).", "HSE06+SOC single point with band energies (16 atoms, 24 k-points, bands at 1 k-point): 1.8 min on 16 vCPUs (AMD EPYC).", "Together these used 41 vCPU-minutes."]}}